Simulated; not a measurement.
{"formula": "BaSi2O5", "space_group": "C2/c", "property": "Seebeck coefficient against doping and temperature", "of": {"carriers": "holes"}, "method": {"name": "Boltzmann equation at a constant relaxation time, on r²SCAN's bands with spin–orbit coupling", "program": "The DFT code and BoltzTraP2 26.3.1", "known_error": "In our only tests with gaps over 1 eV in r²SCAN, on three oxides and TiCoSb, whose gaps reach 2.2 eV, it fell short of all 14 measured coefficients, typically by a third. Our checks add no k-points between the lines that a note describes, so a value can occasionally be off by several times what they show, above all where many bands cross near an edge, as in a supercell."}, "notes": ["Each mass is that of one parabolic band with as many holes and the same conductivity or Seebeck coefficient.", "The values without an axis are for grains of all orientations side by side. In so low a symmetry the axes are the conductivity's principal ones, which are found anew at each doping and temperature.", "While one sign of carrier conducts, the coefficient depends on how the relaxation time changes with energy, and not on its length. The second set of values has scattering in proportion to the density of states, which in doped crystals missed measurements by more, nearly always falling short, and sometimes had the wrong sign.", "Doping only moves the Fermi level in the static crystal's bands, which is crude at 10²¹ per cm³. Phonon drag and polarons are left out, and whether the crystal can be so doped or so heated isn't calculated.", "The remaining notes are on the crystal's structure and ground state.", "The gap in r²SCAN is typically 20 to 30% too narrow, by our tests."], "caution": "Some of these results are doubtful; see the notes after them.", "values": {"net_doping_per_cm3": [1e+18, 1e+19, 1e+20, 1e+21], "seebeck_coefficient_microvolt_per_K": {"300 K": [686, 488, 292, 115], "600 K": [780, 582, 384, 195], "900 K": [835, 637, 439, 246]}, "seebeck_coefficient_with_scattering_by_density_of_states_microvolt_per_K": {"300 K": [630, 432, 238, 76], "600 K": [730, 531, 334, 146], "900 K": [786, 587, 389, 196]}, "seebeck_coefficient_by_axis_microvolt_per_K": {"best conducting": {"300 K": [693, 495, 298, 110], "600 K": [761, 562, 364, 168], "900 K": [806, 607, 409, 213]}, "second": {"300 K": [null, null, null, null], "600 K": [null, null, null, null], "900 K": [null, null, null, null]}, "third": {"300 K": [null, null, null, null], "600 K": [null, null, null, null], "900 K": [null, null, null, null]}}, "conductivity_over_relaxation_time_1e18_per_ohm_m_s": {"300 K": [0.0026, 0.026, 0.25, 1.8], "600 K": [0.0014, 0.014, 0.14, 1.2], "900 K": [0.001, 0.01, 0.1, null]}, "conductivity_over_relaxation_time_by_axis_1e18_per_ohm_m_s": {"best conducting": {"300 K": [0.0046, 0.046, 0.45, 3.3], "600 K": [0.0024, 0.024, 0.24, 2.0], "900 K": [0.0015, 0.015, 0.15, 1.3]}, "second": {"300 K": [null, null, null, null], "600 K": [null, null, null, null], "900 K": [null, null, null, null]}, "third": {"300 K": [null, null, null, null], "600 K": [null, null, null, null], "900 K": [null, null, null, null]}}, "fermi_level_below_the_valence_band_top_eV": {"300 K": [-0.15, -0.09, -0.03, 0.04], "600 K": [-0.37, -0.25, -0.13, 0.0], "900 K": [-0.61, -0.43, -0.25, -0.07]}, "conductivity_mass_in_electron_masses": {"300 K": [11, 11, 11, 16], "600 K": [20, 20, 20, 23], "900 K": [28, 28, 28, null]}, "seebeck_mass_in_electron_masses": {"300 K": [4.5, 4.5, 4.4, 4.3], "600 K": [4.6, 4.6, 4.6, 4.6], "900 K": [4.7, 4.7, 4.7, 4.7]}, "highest_power_factor_over_relaxation_time_1e10_W_per_m_K2_s": {"300 K": 2.8, "600 K": 4.6, "900 K": null}, "doping_at_that_power_factor_per_cm3": {"300 K": 4e+20, "600 K": 1e+21, "900 K": null}, "seebeck_coefficient_at_that_power_factor_microvolt_per_K": {"300 K": 184, "600 K": 195, "900 K": null}, "gap_of_these_bands_eV": 5.47}, "structure": {"cell": {"a": 23.231, "b": 4.657, "c": 13.655, "beta": 97.53}, "sites": [["Ba", "4a", 0, 0, 0], ["Ba", "8f", 0.1638, 0.4523, 0.4362], ["Si", "8f", 0.0664, 0.1069, 0.7711], ["Si", "8f", 0.1022, 0.4116, 0.1504], ["Si", "8f", 0.237, 0.3758, 0.1795], ["O", "4e", 0, 0.77, 0.25], ["O", "8f", 0.0705, 0.4665, 0.5498], ["O", "8f", 0.0693, 0.1217, 0.1807], ["O", "8f", 0.0864, 0.0064, 0.3789], ["O", "8f", 0.1077, 0.3792, 0.7476], ["O", "8f", 0.1687, 0.322, 0.1355], ["O", "8f", 0.2297, 0.0072, 0.9061], ["O", "8f", 0.2369, 0.4354, 0.7806]], "relaxed_in": "r²SCAN", "starting_structure": "a measured one from the Crystallography Open Database"}, "ground_state": {"method": "r²SCAN", "program": "dft", "energy_above_hull_meV_per_atom": 0, "magnetic_order": "none"}, "notes_on_the_results": {"notes": ["The holes are so heavy that they may hop rather than move in bands, which the calculation assumes.", "The bands have a gap of 5.47 eV, against a gap of 5.47 eV without spin–orbit coupling.", "The sums count the calculated bands' states within 1.2 eV of the band edges, with BoltzTraP2's limit on the Fermi function's argument (fd._FD_XMAX) set to 60. For the second set, our script finds the mean squared velocity at each energy in bins of 0.005 meV, on up to eight randomly shifted k-meshes.", "BoltzTraP2 interpolated the bands from 874 k-points that symmetry leaves distinct, and misses further points near the edges by about 1 meV. The crystal's lattice planes lie up to 13.5 Å apart, so each k-point near a band edge was put on a line of 16 across the zone, at right angles to those planes. As a check, the sums were repeated with lines of half as many, and with a Fourier series that is smoother from one line to the next, each time with other random shifts. That changes the given tables of Seebeck coefficients and conductivities by 5% or less, with a coefficient's size taken as at least 86 μV/K and at most 500. Any that it changes by over 5%, or doesn't give, is null, as is an axis's coefficient wherever its conductivity is. So is any mass or power factor that rests on one, or itself changes by over 10%, or whose best doping isn't settled.", "The highest power factor is sought among the dopings of 10¹⁷ to 10²¹ per cm³ that give the coefficient the carriers' own sign, and leave the Fermi level within 0.5 eV of the gap. At 600 K it is still rising at one of those limits."]}, "run_times": {"this_property": ["r²SCAN+SOC single point with band energies, 3 runs (48 atoms, 15 k-points): from 63 s (bands at 20 k-points) to 2.2 min (bands at 69 k-points) on 16 vCPUs (AMD EPYC), summing to 4.9 min.", "r²SCAN+SOC single point with band energies, 6 runs (48 atoms, 15 k-points): from 4.2 min to 6.3 min (both of those: bands at 129 k-points) on 16 vCPUs (Intel Xeon), summing to 28 min.", "BoltzTraP2, band interpolation and Boltzmann transport, 3 runs (48 atoms, 30 bands): from 18 s (442 irreducible k-points) to 28 s (874 irreducible k-points) on 4 vCPUs (AMD EPYC), summing to 73 s.", "Together these used 8.9 vCPU-hours."]}}